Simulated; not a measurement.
{"material": "amorphous Ge₁₃Se₅₃S₂₆Te₈", "nominal_atomic_percent": {"Ge": 13.0, "S": 26.0, "Se": 53.0, "Te": 8.0}, "how_its_cells_were_made": "A learned potential (a NEP) cooled 6 melts of about 100 atoms (starting temperature 1200 K) at 0.7 K/ps, under 0.3 GPa, and another, PET-MAD, annealed them. VASP, in r²SCAN+rVV10 without spin, then relaxed each glass's atoms and volume at 0 K. The melts were cooled under a load, which was chosen to bring six trial glasses near their measured densities. So fast a quench leaves more disorder than a real glass has, and the composition may really crystallise or unmix.", "cell": "Number 1 of 6. One cell's values scatter about the glass's.", "atoms_in_the_cell": {"Ge": 13, "S": 26, "Se": 53, "Te": 8}, "structure": {"method": "A learned potential's quench, last relaxed in r²SCAN+rVV10 by our DFT code.", "cubic_cell_side_angstrom": 14.573, "positions_angstrom": {"Ge": [[8.99, 5.81, 4.25], [0.15, 1.97, 13.93], [1.01, 3.96, 1.55], [11.63, 11.02, 2.2], [9.67, 5.96, 13.24], [6.33, 1.38, 11.85], [6.81, 0.44, 9.21], [9.93, 2.9, 5.73], [12.81, 4.48, 12.32], [6.61, 3.82, 5.8], [7.54, 0.43, 5.8], [13.6, 8.01, 12.69], [12.79, 8.17, 9.3]], "S": [[9.09, 1.27, 4.45], [6.1, 0.5, 2.45], [9.57, 12.33, 14.18], [7.56, 14.23, 11.18], [11.81, 12.98, 3.37], [13.52, 2.37, 12.1], [6.3, 2.5, 9.89], [8.42, 3.82, 7.13], [10.82, 4.55, 4.56], [11.87, 8.32, 11.31], [11.92, 11.63, 11.69], [8.52, 0.27, 7.82], [4.88, 14.02, 8.62], [7.3, 2.62, 13.46], [4.97, 3.37, 1.3], [2.2, 3.7, 10.17], [4.53, 1.42, 1.47], [7.65, 8.38, 12.09], [5.25, 5.26, 6.87], [12.45, 14.48, 9.54], [13.82, 5.99, 5.01], [2.17, 3.16, 3.28], [0.85, 13.76, 7.98], [11.18, 4.44, 13.86], [14.53, 0.23, 9.46], [4.85, 10.07, 11.44]], "Se": [[0.67, 6.31, 1.7], [7.26, 14.15, 0.83], [3.87, 4.81, 11.15], [5.53, 1.7, 5.83], [7.05, 12.82, 5.01], [2.21, 9.99, 4.29], [14.51, 3.9, 5.63], [9.42, 10.88, 1.31], [12.01, 9.6, 4.03], [0.09, 5.86, 12.84], [9.75, 7.19, 2.49], [14.01, 6.11, 9.19], [2.16, 9.21, 14.12], [3.21, 4.38, 6.69], [7.76, 5.4, 0.06], [12.18, 13.84, 11.63], [13.58, 2.68, 1.34], [4.0, 4.36, 3.13], [2.55, 13.6, 3.35], [12.43, 8.07, 0.23], [9.09, 5.81, 10.88], [3.8, 8.53, 5.18], [8.66, 1.23, 14.48], [6.07, 9.42, 13.18], [2.96, 12.14, 5.08], [6.56, 10.86, 10.16], [11.74, 1.74, 6.68], [2.24, 11.3, 0.58], [7.71, 7.35, 1.34], [7.22, 4.39, 3.57], [4.35, 12.19, 14.56], [3.05, 2.75, 8.4], [7.41, 8.97, 4.78], [11.06, 7.89, 7.72], [13.08, 3.51, 7.44], [5.53, 8.18, 3.61], [6.85, 6.47, 11.19], [4.21, 13.04, 12.36], [10.28, 8.21, 13.92], [4.06, 0.81, 12.41], [12.02, 4.93, 10.15], [1.06, 6.67, 4.01], [9.37, 9.09, 8.84], [0.79, 9.55, 12.19], [9.78, 11.4, 12.19], [13.34, 11.3, 0.57], [2.06, 3.36, 14.09], [0.83, 14.3, 13.97], [1.27, 0.72, 6.39], [2.98, 6.96, 11.14], [0.5, 9.74, 7.06], [8.16, 7.15, 6.07], [14.0, 10.18, 9.13]], "Te": [[9.35, 11.84, 5.6], [1.51, 7.39, 7.44], [9.76, 11.54, 8.29], [5.53, 11.75, 8.1], [13.52, 11.79, 4.72], [13.52, 13.82, 1.17], [3.71, 8.04, 8.97], [0.25, 14.56, 4.13]]}}, "density": {"method": "The volume that VASP's r²SCAN+rVV10 gave after the learned potential's quench.", "known_error": "It was about 4% under the measured density in 32 chalcogenide glasses and films.", "g_per_cm3": 3.75}, "thermal_conductivity": {"method": "Calculated by the harmonic theory of Allen and Feldman, in r²SCAN+rVV10 without spin, by our plane-wave PAW DFT code. That relaxed the cell's atoms again at its volume, to 0.003 eV/Å, and found its force constants by perturbation theory, at 300 eV and Γ. They were interpolated to 4×4×4 wavevectors, with the long-ranged forces of the Born charges. A mode's diffusivity sums its couplings to the others by the heat flux, and we gave that sum's delta function a Gaussian's standard deviation of 0.42 meV, which is four spacings of the lower half of the modes. The modes have Bose–Einstein statistics, and the structure is frozen at every temperature. Anharmonicity, the long free paths of sound waves, any electrons' heat and a film's interfaces are left out.", "known_error": "It usually reads low, and it failed its check on changes. For about 35 chalcogenide glasses and films at room temperature, it gave a median of about 0.75 of the measured value, and 0.6 to 1.15 for eight in ten. Most bulk selenides read about 0.7, as did Ge₂Sb₂Te₅, the best-measured film, while one laboratory's films and two Te-rich glasses mostly read high. It followed the changes among bulk Ge–Ga–Se glasses, but among like tellurides it did worse than assuming none. Other temperatures are unchecked, and many such glasses soften or crystallise below 600 K.", "at_300_k_w_per_m_k": 0.119, "along_x_y_and_z_at_300_k_w_per_m_k": [0.12, 0.117, 0.119], "by_temperature_w_per_m_k": {"100 K": 0.109, "150 K": 0.114, "200 K": 0.117, "250 K": 0.118, "300 K": 0.119, "400 K": 0.119, "500 K": 0.12, "600 K": 0.12}}, "dielectric_response": {"method": "Perturbation theory in r²SCAN+rVV10 by our DFT code, on one shifted k-point, with the ions' part from the harmonic modes at Γ. One soft mode can dominate that part in a cell.", "known_error": "These weren't checked against measurements, and defect levels in a quenched cell's gap can inflate them. In 99 chalcogenide cells the electronic constant was a median 6% above that of a method in VASP, and the static one 9%.", "electronic_dielectric_constant": 6.33, "static_dielectric_constant": 8.56, "mean_born_charges_e": {"Ge": 2.49, "S": -0.81, "Se": -0.32, "Te": 0.72}}, "run_times": ["r²SCAN+rVV10 relaxation, perturbation theory with a field and Allen–Feldman sums in our DFT code (100 atoms): 927 s on 16 vCPUs (AMD EPYC)."]}